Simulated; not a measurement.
{"material": "amorphous Fe₅₄Co₂₃P₂₃", "nominal_atomic_percent": {"Co": 23.0, "Fe": 54.0, "P": 23.0}, "how_its_cells_were_made": "The learned potential PET-OMat-S 1.0 cooled 4 melts of about 100 atoms (starting temperature 1500 to 1700 K) at 16 to 19 K/ps, with its pressure corrected to DFT's, to 45% of their starting temperature, and then to 300 K in a few ps. VASP, in r²SCAN at one k-point, with collinear spin from a ferromagnetic start, then relaxed each glass's atoms and volume at 0 K. So fast a quench leaves more disorder than a real glass has, and the composition may really crystallise or unmix.", "cell": "Number 3 of 4. One cell's values scatter about the glass's.", "atoms_in_the_cell": {"Co": 23, "Fe": 54, "P": 23}, "structure": {"method": "A learned potential's quench, relaxed in r²SCAN by VASP.", "cubic_cell_side_angstrom": 10.483, "positions_angstrom": {"Co": [[8.14, 9.34, 8.24], [8.13, 3.07, 9.17], [8.28, 6.82, 7.97], [1.05, 2.3, 3.28], [4.31, 8.36, 0.33], [9.17, 8.83, 2.12], [3.54, 1.8, 2.7], [3.14, 8.07, 3.87], [3.91, 6.31, 1.89], [0.32, 9.77, 7.94], [6.11, 1.97, 3.0], [2.38, 4.13, 2.07], [7.25, 7.85, 3.34], [1.16, 3.85, 7.5], [1.26, 7.09, 5.1], [7.17, 9.64, 5.44], [5.42, 5.18, 5.13], [2.86, 1.32, 5.46], [9.31, 2.94, 6.88], [3.63, 6.74, 6.19], [5.19, 0.29, 1.25], [9.95, 0.3, 3.76], [1.31, 9.64, 5.56]], "Fe": [[6.76, 5.16, 9.44], [3.0, 10.02, 1.85], [7.18, 10.36, 3.05], [9.73, 8.12, 6.33], [0.57, 5.94, 8.91], [5.38, 7.98, 5.24], [6.28, 7.84, 9.25], [3.92, 8.1, 8.3], [3.17, 5.48, 8.4], [0.77, 4.42, 4.63], [8.82, 4.23, 4.89], [6.53, 3.57, 6.78], [7.11, 1.23, 7.32], [5.13, 10.25, 6.51], [7.55, 6.5, 5.52], [10.02, 5.71, 6.46], [2.79, 10.38, 7.73], [4.87, 0.02, 4.0], [4.66, 1.87, 7.47], [4.91, 4.25, 2.75], [3.61, 1.79, 9.94], [9.64, 9.78, 10.31], [1.6, 7.76, 7.51], [9.88, 4.65, 2.5], [1.61, 8.75, 9.95], [0.81, 8.63, 3.31], [4.34, 4.35, 0.14], [7.43, 1.6, 0.91], [5.16, 8.66, 2.51], [7.22, 3.97, 1.18], [6.96, 9.27, 0.73], [5.44, 10.22, 9.0], [5.95, 2.45, 9.52], [5.65, 6.11, 7.38], [0.1, 7.35, 0.9], [9.28, 0.16, 6.18], [1.25, 0.9, 9.65], [8.36, 7.43, 10.32], [9.62, 6.68, 3.99], [7.32, 5.32, 3.26], [5.0, 2.25, 5.14], [1.96, 3.65, 9.9], [6.3, 6.5, 1.12], [9.45, 1.05, 8.58], [1.39, 6.24, 2.71], [9.91, 2.54, 0.75], [0.74, 1.39, 6.9], [7.61, 1.57, 5.05], [8.61, 2.61, 2.98], [9.07, 5.04, 10.37], [0.72, 0.08, 1.54], [3.55, 3.96, 6.32], [2.43, 6.38, 10.43], [3.14, 5.54, 4.2]], "P": [[8.97, 8.94, 4.37], [6.71, 3.55, 4.39], [1.88, 2.11, 1.13], [1.85, 0.27, 3.7], [2.92, 3.28, 4.17], [2.55, 2.27, 7.89], [5.16, 2.54, 1.15], [1.85, 5.59, 6.57], [3.33, 8.91, 6.02], [7.47, 0.57, 9.5], [0.76, 5.01, 0.72], [4.68, 6.43, 9.86], [10.01, 7.95, 8.81], [4.86, 4.01, 8.31], [10.0, 2.17, 4.91], [8.51, 6.59, 1.88], [6.71, 8.18, 7.07], [10.33, 3.06, 8.98], [2.41, 7.95, 1.63], [9.06, 0.54, 1.81], [8.22, 4.75, 7.55], [3.41, 10.09, 9.95], [5.39, 6.56, 3.48]]}}, "density": {"method": "The volume that VASP's r²SCAN gave after the learned potential's quench.", "known_error": "Against 31 measured amorphous metals it was 3% high on average, and its root-mean-square error in a change was 9%.", "g_per_cm3": 7.33}}